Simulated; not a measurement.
{"formula": "Li2In2SiSe6", "space_group": "Cc", "property": "relaxed structure and ground state", "method": {"name": "r²SCANh", "program": "dft", "in_general": "The crystal is relaxed with density functional theory in a plane-wave PAW code, using r²SCANh, a hybrid of r²SCAN with a tenth of exact exchange, with spin. DFT starts from a learned potential's guess (PET-MAD or PET-OMat) where that lies near the starting structure, and from the starting structure too where the guess goes far. A few collinear magnetic orders are tried wherever a moment survives, and the relaxation keeps the starting symmetry unless such an order lowers it. All this is at 0 K, for perfectly ordered crystals, without zero-point energy, spin–orbit coupling, a Hubbard U or long-range dispersion forces. Here r²SCAN relaxes each crystal first and searches its magnetic orders. r²SCANh then relaxes it again on a coarser k-mesh, and its energy is corrected to the usual mesh by the change that r²SCAN shows between the two. That leaves an error of about 2 meV per atom in an insulator, and up to 20 in a metal. Where both functionals give a crystal no moments and a gap of over 0.15 eV, and r²SCAN shows that the coarser mesh displaces its structure, that is corrected in the same way."}, "values": {"volume_Å3_per_atom": 25.75, "density_g_per_cm3": 4.37, "formation_energy_eV_per_atom": -0.944, "band_gap_eV": 2.58, "least_direct_gap_eV": 2.58, "magnetic_order": "none"}, "structure": {"cell": {"a": 12.742, "b": 7.447, "c": 12.683, "beta": 109.69}, "sites": [["Li", "4a", 0, 0.1012, 0], ["Li", "4a", 0.2075, 0.2968, 0.6619], ["In", "4a", 0.0188, 0.4066, 0.3093], ["In", "4a", 0.3433, 0.0662, 0.0061], ["Si", "4a", 0.2727, 0.2313, 0.2493], ["Se", "4a", 0.0145, 0.2562, 0.4926], ["Se", "4a", 0.1989, 0.2579, 0.0616], ["Se", "4a", 0.2039, 0.0178, 0.802], ["Se", "4a", 0.225, 0.478, 0.3274], ["Se", "4a", 0.3945, 0.2315, 0.6201], ["Se", "4a", 0.4601, 0.2468, 0.3033]], "relaxed_in": "r²SCANh", "starting_structure": "a measured one from the Crystallography Open Database", "before_relaxation": {"space_group": "Cc", "cell": {"a": 12.621, "b": 7.379, "c": 12.58, "beta": 109.7}, "sites": [["Li", "4a", 0, 0.099, 0], ["Li", "4a", 0.2094, 0.312, 0.6569], ["In", "4a", 0.0208, 0.4053, 0.3112], ["In", "4a", 0.3433, 0.0672, 0.0079], ["Si", "4a", 0.2745, 0.2318, 0.2524], ["Se", "4a", 0.0157, 0.2563, 0.4948], ["Se", "4a", 0.1995, 0.2632, 0.0634], ["Se", "4a", 0.2034, 0.0186, 0.8032], ["Se", "4a", 0.2287, 0.4793, 0.3331], ["Se", "4a", 0.3962, 0.2323, 0.6213], ["Se", "4a", 0.4631, 0.2473, 0.3029]]}}, "measured": ["Measured at an unlisted temperature: a = 12.621 Å, b = 7.379 Å, c = 12.580 Å and β = 109.70° (Yin et al., Inorganic Chemistry, 2012; COD 4329225). The relaxed volume is 2.7% larger. In the measured cell, the relaxed fractional coordinates put every atom within 0.14 Å of its measured place."], "notes_on_the_results": {"notes": ["Relaxed Li₂In₂SiSe₆: space group Cc, 22 atoms in the primitive cell, 25.75 Å³ per atom, 4.37 g/cm³", "Neighbours: Li1 has 4 Se (1 at 2.63, 2 at 2.66 and 1 at 2.67 Å) [LiSe₄, with angles of 87 to 123°]. Li2 has 4 Se at 2.64 to 2.74 Å [LiSe₄, with angles of 89 to 121°]. In1 and In2 have 4 Se at 2.60 to 2.64 Å [InSe₄ tetrahedron, angles 92 to 118°]. Si has 4 Se (3 at 2.25 and 1 at 2.27 Å) [SiSe₄ tetrahedron, angles 104 to 116°]. Se1 and Se5 have 2 In at 2.60 to 2.61 Å and 2 Li at 2.65 to 2.68 Å. Se2, Se3, Se4 and Se6 have 1 Si at 2.25 to 2.27 Å, 1 In at 2.61 to 2.64 Å and 1 Li at 2.63 to 2.74 Å. The shortest Li–Si distance is 3.69 Å, In–Si 3.70 Å and In–In 3.88 Å.", "DFT ends in this structure both from the starting structure and from a learned potential's guess.", "Formation energy: −0.944 eV per atom, from bcc Li (space group Im-3m), tetragonal In (space group I4/mmm), Si (space group Fd-3m) and trigonal Se (space group P3_121).", "Magnetism: no moments.", "r²SCAN had relaxed the crystal to 25.88 Å³ per atom.", "Band gap (r²SCANh): 2.58 eV, direct, at Γ. On this structure r²SCAN's gap is 2.03 eV, and direct."]}, "run_times": {"this_calculation": ["The learned potential PET-MAD, first guess at the structure, which DFT may not use (22 atoms): 19 s on 4 vCPUs (AMD EPYC).", "r²SCAN single point, 2 runs (22 atoms): 15 s (15 k-points) and 38 s (18 k-points, spin-polarised) on 4 vCPUs (AMD EPYC).", "r²SCAN single point, 3 runs (22 atoms): from 14 s (75 k-points) to 36 s (24 k-points, spin-polarised) on 16 vCPUs, summing to 85 s.", "r²SCAN relaxation, 2 runs (22 atoms, 5 steps): 25 s (15 k-points) and 29 s (18 k-points) on 16 vCPUs (Intel Xeon).", "r²SCANh relaxation (22 atoms, 15 k-points, 5 steps): 3.5 min on 16 vCPUs (Intel Xeon).", "r²SCAN single point with band energies (22 atoms, 18 k-points, bands at 52 k-points): 19 s on 16 vCPUs (AMD EPYC).", "r²SCAN single point with band energies (22 atoms, 18 k-points, bands at 5 k-points): 22 s on 4 vCPUs (AMD EPYC).", "r²SCANh single point with band energies (22 atoms, 18 k-points, bands at 1 k-point): 46 s on 32 vCPUs (AMD EPYC).", "Together these used 2.1 vCPU-hours."]}}